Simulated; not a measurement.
{"formula": "Cs2IrI2Br4", "space_group": "I4/mmm", "property": "orbital make-up of the electronic states", "method": {"name": "r²SCAN+rVV10, with Löwdin's projections of the states", "program": "our DFT code", "known_error": "In our tests on 61 crystals, our DFT code and VASP agreed within 0.05 eV on a centre and 1 point on a share nine times in ten, but another choice of orbitals often changes a share by 10 to 60% of itself, and typically moves a centre by 0.1 eV, or by 0.3 for an early metal's d and 0.7 for a metal's p."}, "notes": ["Our DFT code projects the states on free atoms' orbitals, made orthogonal by Löwdin's method, and our own script averages over energy, so counts and shares are approximate.", "A shell's centre is the mean energy of the middle 80% of its filled states, over all its element's atoms, and its marks are the means around their 10% and 90% points. Its count includes its share of the bonds, so a formally empty shell has one too.", "Energies are from the Fermi level, and states are counted down to −12 eV, or −17 for Cs 5p, I 5p and Br 4p. A shell may have gaps between its marks, so its centre is a mean and needn't be a level. Weight in a distant band can pull a mark far out, and the centre too.", "Densities of states are of both spins, and are converged to about 5%, except beside narrow peaks and in dips. Those at the Fermi level are averaged over about 0.1 eV, so beside a steep edge they take in its tail.", "The empty d shell of Cs isn't projected on, though those of Ca, Sr and Ba are. So the other atoms' figures take in part of that weight, and can read up to about a fifth higher than they would beside one of those three.", "The rest of the states lies in shells that aren't named, such as most elements' outer s, or in no orbital, as between the atoms. Most metals' empty p shells aren't projected on, so their neighbours' counts and shares take in part of that weight.", "These states are calculated without spin–orbit coupling, which would split Br 4p, Cs 5p, I 5p and Ir 5d.", "The remaining notes are on the crystal's structure and ground state.", "Without a U, r²SCAN+rVV10 can turn an insulating oxide or halide with moments into a metal.", "The magnetic orders were compared without spin–orbit coupling, which is strong on Ir, and can change which is lowest.", "r²SCAN+rVV10 can give a metal moments that are too large, or that the real one lacks, and can choose the wrong order."], "caution": "The crystal's structure or ground state is in some doubt; see the notes after the results.", "values": {"filled_shells": {"Cs 5p": {"electrons_per_atom": 6.0, "centre_eV": -7.15, "lower_mark_eV": -7.2, "upper_mark_eV": -6.9}, "Ir 5d": {"electrons_per_atom": 7.5, "centre_eV": -2.59, "lower_mark_eV": -4.2, "upper_mark_eV": -0.2}, "I 5p": {"electrons_per_atom": 5.2, "centre_eV": -1.61, "lower_mark_eV": -3.9, "upper_mark_eV": -0.3}, "Br 4p": {"electrons_per_atom": 5.4, "centre_eV": -2.1, "lower_mark_eV": -4.2, "upper_mark_eV": -0.6}}, "states_at_the_fermi_level_per_eV_per_atom": 0.57, "mean_states_per_eV_per_atom_in_ranges_from_the_fermi_level": {"−1.5 to 0 eV": 1.32, "−0.3 to 0 eV": 1.03, "0 to 0.3 eV": 0.37, "0 to 1.5 eV": 0.075}, "shares_at_the_fermi_level_percent": {"I 5p": 41, "Ir 5d": 39, "Br 4p": 18, "the rest": 2}, "states_at_the_fermi_level_per_eV_per_atom_of_its_element": {"Ir 5d": 1.99, "I 5p": 1.06, "Br 4p": 0.23}}, "structure": {"cell": {"a": 7.958, "c": 9.858}, "sites": [["Cs", "4d", 0, 0.5, 0.25], ["Ir", "2a", 0, 0, 0], ["I", "4e", 0, 0, 0.2697], ["Br", "8h", 0.2224, 0.2224, 0]], "relaxed_in": "r²SCAN+rVV10", "starting_structure": "a calculated one from the Alexandria database"}, "ground_state": {"method": "r²SCAN+rVV10", "program": "our DFT code", "energy_above_hull_meV_per_atom": 21, "magnetic_order": "ferromagnetic"}, "repeats": [{"of": "the analysis of the shells", "report": ["Our own script projected VASP's r²SCAN+rVV10 states of our DFT code's structure on free atoms' orbitals, made orthogonal by Löwdin's method, so counts and shares are approximate.", "Filled states per atom, of the shells that this analysis covers, with their centre, and in brackets their mean energies around the 10% and the 90% mark: Cs 5p, 6.0 electrons at −7.15 eV (−7.24 to −6.93); Ir 5d, 7.5 electrons at −2.59 eV (−4.22 to −0.24); I 5p, 5.2 electrons at −1.60 eV (−3.95 to −0.32); Br 4p, 5.4 electrons at −2.11 eV (−4.21 to −0.56).", "Energies are from the Fermi level, and states are counted down to −12 eV, or −17 for Cs 5p, I 5p and Br 4p. A shell may have gaps between its marks, and a little weight in a distant band can pull either one far out."]}, {"of": "the analysis of the Fermi level", "report": ["Our own script projected VASP's r²SCAN+rVV10 states of our DFT code's structure on free atoms' orbitals, made orthogonal by Löwdin's method, so counts and shares are approximate.", "States at the Fermi level, per eV and per atom of each element: Ir 5d 2.033, I 5p 1.090 and Br 4p 0.236. So the states there are 39% Ir 5d, 42% I 5p, 18% Br 4p and 2% in other orbitals.", "All the states, of both spins, per eV and atom: 0.584 at the Fermi level. Below it they average 1.010 over 0.3 eV and 1.320 over 1.5 eV, and above it 0.370 and 0.074.", "Within 1.5 eV of the Fermi level, and averaged over about 0.1 eV, that density is highest (1.83) at −0.35 eV, and stays above half of that from −1.88 to −0.18 eV, which reaches beyond those 1.5 eV. Unaveraged, it is under 0.002, as in a gap or a very light band, from about +0.30 to +1.45 eV.", "The empty d shell of Cs isn't projected on, though those of Ca, Sr and Ba are. So the other atoms' figures take in part of that weight, and can read up to about a fifth higher than they would beside one of those three."]}], "notes_on_the_results": {"notes": ["Within 1.5 eV of the Fermi level the density of states, per eV and atom and averaged over about 0.1 eV, is highest (1.82) at −0.35 eV. It stays above half of that from −1.88 to −0.18 eV, which reaches beyond those 1.5 eV. Unaveraged, it is under 0.002, as in a gap or a very light band, from about +0.33 to +1.43 eV.", "The remaining notes are on the crystal's structure and ground state.", "The Ir ions lie on a symmetry axis and, by a rough count from the net moment, may have their d level partly filled. Uniform strains that split it led to no clearly lower state, but no run started from a Jahn–Teller distortion that alternates from ion to ion. So r²SCAN+rVV10 could have missed a gap that needs such a distortion, or an order of the orbitals or charges.", "Spin–orbit coupling takes the ground state's density of states at the Fermi level from 0.57 to 0.30 per eV per atom. So large a change may come from a sharp peak, and is then unreliable.", "Spin–orbit coupling takes the ground state's largest spin moment from 0.45 to 0.30 μB."]}, "run_times": {"this_property": ["Our DFT code, r²SCAN+rVV10 single point with density of states (9 atoms, 7×7×7 k-mesh, 12×12×12 k-mesh for the density of states, spin-polarised): 1.9 min on 16 vCPUs (Intel Xeon)."]}}